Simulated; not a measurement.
{"series": "Core levels after a step on several surfaces: first AlEt₃ monomer binds at X–H and loses Et as C₂H₆; and in this step H₂O replaces the grafted group's Et with OH, releasing C₂H₆", "what_changes": "the surface", "about": "These values are gathered from the members' own records, and the series may have further members that aren't given here. A pair of members is compared in the methods that have both. The methods disagree on it if two put it in opposite orders, each by more than any stated margin, and it's otherwise too close to tell if one is within that margin. Signs are counted likewise. A percentage is null where the mean size is within the margin. Agreement between methods doesn't show that they're right.", "quantities": [{"quantity": "Al 2p3/2 binding energy from the clean face's vacuum level, in eV", "methods_and_checks": ["Plane-wave PAW DFT in VASP 6.6.1, as the difference of total energies with and without a core hole, corrected on a surface for the hole's periodic images. Each functional takes the same structure, which r²SCAN+rVV10 in our DFT code relaxed, mostly from a learned potential's proposal. Each element's binding energies are tied to one measured line, so the functionals' agreement on their size shows little, and it's their changes between members that test them. The runs have a frozen core, and on our test molecules r²SCAN's 2p shifts of Al, Si, P and S were on average 6 to 7% larger than all-electron PySCF's, by up to 0.6 eV, and some metals' were off by as large a share or more. A small shift whose initial- and final-state parts nearly cancel can be off by a larger one. A member with unlike atoms of an element gives the sort that its note names. Unless the quantity names an element, that atom can be of another element from one member to the next, as the one that binds comes first. Outside metals each face has its own zero, its vacuum level, so a change of binding energy between faces includes that of their potentials, and spectra wouldn't show it as it stands. Members can differ in their site and coverage, and their own records have the known errors."], "members": [{"member": "amorphous InGaZnO₄ with 6.9 OH per nm²", "note": "2p3/2 of Al in C2H6AlO, bonded to O and C, and to 2 O of the surface; its sort is unchecked against measurements", "r²SCAN": 77.81, "HSE06": 77.78, "PBEsol": 77.68}, {"member": "amorphous Ta₂O₅ with 4.7 OH per nm²", "note": "2p3/2 of Al in C2H6AlO, bonded to O and C, and to 2 O of the surface; its sort is unchecked against measurements", "r²SCAN": 77.39, "HSE06": 77.37, "PBEsol": 77.27}, {"member": "hydroxylated hexagonal La₂O₃(0001), with 10.0 OH per nm²", "note": "2p3/2 of Al in C2H6AlO, bonded to O and C, and to 2 O of the surface; its own record has a doubt; its sort is unchecked against measurements. Its energy was slow to settle, as La₂O₃'s is without a hole too.", "r²SCAN": 76.93, "HSE06": 76.88, "PBEsol": 76.8}, {"member": "hydroxylated α-Al₂O₃(0001), with 15.3 bridging OH per nm²", "note": "2p3/2 of Al in C2H6AlO, bonded to O and C, and to 2 O of the surface; its sort is unchecked against measurements", "r²SCAN": 77.53, "HSE06": 77.46, "PBEsol": 77.39}, {"member": "α-cristobalite SiO₂(101) with 4.9 single silanols per nm²", "note": "2p3/2 of Al in C2H6AlO, bonded to O and C, and to 2 O of the surface; its sort is unchecked against measurements", "r²SCAN": 79.53, "HSE06": 79.51, "PBEsol": 79.38}], "agreement": {"margin": 0.1, "all methods": {"on_each_member's_sign": {"agree": 5, "disagree": 0}, "on_each_pair's_order": {"agree": 9, "disagree": 0, "too_close_to_tell": 1}}, "HSE06 against r²SCAN": {"on_each_member's_sign": {"agree": 5, "disagree": 0}, "on_each_pair's_order": {"agree": 9, "disagree": 0, "too_close_to_tell": 1}, "mean_difference": -0.038, "mean_absolute_difference_as_percent_of_the_mean_size": 0.0, "mean_absolute_difference_in_changes_between_members_as_percent_of_their_mean_size": 2.3}, "PBEsol against r²SCAN": {"on_each_member's_sign": {"agree": 5, "disagree": 0}, "on_each_pair's_order": {"agree": 10, "disagree": 0}, "mean_difference": -0.134, "mean_absolute_difference_as_percent_of_the_mean_size": 0.2, "mean_absolute_difference_in_changes_between_members_as_percent_of_their_mean_size": 1.2}}}, {"quantity": "O 1s binding energy from the clean face's vacuum level, in eV", "methods_and_checks": ["Plane-wave PAW DFT in VASP 6.6.1, as the difference of total energies with and without a core hole, corrected on a surface for the hole's periodic images. Each functional takes the same structure, which r²SCAN+rVV10 in our DFT code relaxed, mostly from a learned potential's proposal. Each element's binding energies are tied to one measured line, so the functionals' agreement on their size shows little, and it's their changes between members that test them. The runs have a frozen core, and on our test molecules r²SCAN's 2p shifts of Al, Si, P and S were on average 6 to 7% larger than all-electron PySCF's, by up to 0.6 eV, and some metals' were off by as large a share or more. A small shift whose initial- and final-state parts nearly cancel can be off by a larger one. A member with unlike atoms of an element gives the sort that its note names. Unless the quantity names an element, that atom can be of another element from one member to the next, as the one that binds comes first. Outside metals each face has its own zero, its vacuum level, so a change of binding energy between faces includes that of their potentials, and spectra wouldn't show it as it stands. Members can differ in their site and coverage, and their own records have the known errors."], "members": [{"member": "amorphous InGaZnO₄ with 6.9 OH per nm²", "note": "1s of O in C2H6AlO, bonded to H and Al; its sort is unchecked against measurements", "r²SCAN": 535.66, "HSE06": 535.63, "PBEsol": 535.64}, {"member": "amorphous Ta₂O₅ with 4.7 OH per nm²", "note": "1s of O in C2H6AlO, bonded to H and Al; its sort is unchecked against measurements", "r²SCAN": 535.12, "HSE06": 535.09, "PBEsol": 535.14}, {"member": "hydroxylated hexagonal La₂O₃(0001), with 10.0 OH per nm²", "note": "1s of O in C2H6AlO, bonded to H and Al, and to La of the surface; its own record has a doubt; its sort is unchecked against measurements. Its energy was slow to settle, as La₂O₃'s is without a hole too.", "r²SCAN": 535.93, "HSE06": 535.89, "PBEsol": 535.92}, {"member": "hydroxylated α-Al₂O₃(0001), with 15.3 bridging OH per nm²", "note": "1s of O in C2H6AlO, bonded to H and Al; its sort is unchecked against measurements", "r²SCAN": 535.89, "HSE06": 535.81, "PBEsol": 535.92}, {"member": "α-cristobalite SiO₂(101) with 4.9 single silanols per nm²", "note": "1s of O in C2H6AlO, bonded to H and Al; its sort is unchecked against measurements", "r²SCAN": 537.68, "HSE06": 537.63, "PBEsol": 537.69}], "agreement": {"margin": 0.1, "all methods": {"on_each_member's_sign": {"agree": 5, "disagree": 0}, "on_each_pair's_order": {"agree": 9, "disagree": 0, "too_close_to_tell": 1}}, "HSE06 against r²SCAN": {"on_each_member's_sign": {"agree": 5, "disagree": 0}, "on_each_pair's_order": {"agree": 9, "disagree": 0, "too_close_to_tell": 1}, "mean_difference": -0.046, "mean_absolute_difference_as_percent_of_the_mean_size": 0.0, "mean_absolute_difference_in_changes_between_members_as_percent_of_their_mean_size": 2.2}, "PBEsol against r²SCAN": {"on_each_member's_sign": {"agree": 5, "disagree": 0}, "on_each_pair's_order": {"agree": 9, "disagree": 0, "too_close_to_tell": 1}, "mean_difference": 0.006, "mean_absolute_difference_as_percent_of_the_mean_size": 0.0, "mean_absolute_difference_in_changes_between_members_as_percent_of_their_mean_size": 2.4}}}, {"quantity": "C 1s binding energy from the clean face's vacuum level, in eV", "methods_and_checks": ["Plane-wave PAW DFT in VASP 6.6.1, as the difference of total energies with and without a core hole, corrected on a surface for the hole's periodic images. Each functional takes the same structure, which r²SCAN+rVV10 in our DFT code relaxed, mostly from a learned potential's proposal. Each element's binding energies are tied to one measured line, so the functionals' agreement on their size shows little, and it's their changes between members that test them. The runs have a frozen core, and on our test molecules r²SCAN's 2p shifts of Al, Si, P and S were on average 6 to 7% larger than all-electron PySCF's, by up to 0.6 eV, and some metals' were off by as large a share or more. A small shift whose initial- and final-state parts nearly cancel can be off by a larger one. A member with unlike atoms of an element gives the sort that its note names. Unless the quantity names an element, that atom can be of another element from one member to the next, as the one that binds comes first. Outside metals each face has its own zero, its vacuum level, so a change of binding energy between faces includes that of their potentials, and spectra wouldn't show it as it stands. Members can differ in their site and coverage, and their own records have the known errors."], "members": [{"member": "amorphous InGaZnO₄ with 6.9 OH per nm²", "note": "1s of C in C2H6AlO, bonded to 2 H, C and Al; its sort is unchecked against measurements", "r²SCAN": 287.82, "HSE06": 287.89, "PBEsol": 287.96}, {"member": "amorphous Ta₂O₅ with 4.7 OH per nm²", "note": "1s of C in C2H6AlO, bonded to 2 H, C and Al; its sort is unchecked against measurements", "r²SCAN": 287.63, "HSE06": 287.69, "PBEsol": 287.77}, {"member": "hydroxylated hexagonal La₂O₃(0001), with 10.0 OH per nm²", "note": "1s of C in C2H6AlO, bonded to 2 H, C and Al; its own record has a doubt; its sort is unchecked against measurements. Its energy was slow to settle, as La₂O₃'s is without a hole too.", "r²SCAN": 287.84, "HSE06": 287.91, "PBEsol": 287.94}, {"member": "hydroxylated α-Al₂O₃(0001), with 15.3 bridging OH per nm²", "note": "1s of C in C2H6AlO, bonded to 2 H, C and Al; its sort is unchecked against measurements", "r²SCAN": 287.86, "HSE06": 287.91, "PBEsol": 287.99}, {"member": "α-cristobalite SiO₂(101) with 4.9 single silanols per nm²", "note": "1s of C in C2H6AlO, bonded to 2 H, C and Al; its sort is unchecked against measurements", "r²SCAN": 289.06, "HSE06": 289.13, "PBEsol": 289.19}], "agreement": {"margin": 0.1, "all methods": {"on_each_member's_sign": {"agree": 5, "disagree": 0}, "on_each_pair's_order": {"agree": 7, "disagree": 0, "too_close_to_tell": 3}}, "HSE06 against r²SCAN": {"on_each_member's_sign": {"agree": 5, "disagree": 0}, "on_each_pair's_order": {"agree": 7, "disagree": 0, "too_close_to_tell": 3}, "mean_difference": 0.064, "mean_absolute_difference_as_percent_of_the_mean_size": 0.0, "mean_absolute_difference_in_changes_between_members_as_percent_of_their_mean_size": 1.7}, "PBEsol against r²SCAN": {"on_each_member's_sign": {"agree": 5, "disagree": 0}, "on_each_pair's_order": {"agree": 7, "disagree": 0, "too_close_to_tell": 3}, "mean_difference": 0.128, "mean_absolute_difference_as_percent_of_the_mean_size": 0.0, "mean_absolute_difference_in_changes_between_members_as_percent_of_their_mean_size": 3.1}}}, {"quantity": "shift from the substrate's own line, of a surface atom that the species has changed, in eV", "methods_and_checks": ["Plane-wave PAW DFT in VASP 6.6.1, as the difference of total energies with and without a core hole, corrected on a surface for the hole's periodic images. Each functional takes the same structure, which r²SCAN+rVV10 in our DFT code relaxed, mostly from a learned potential's proposal. Each element's binding energies are tied to one measured line, so the functionals' agreement on their size shows little, and it's their changes between members that test them. The runs have a frozen core, and on our test molecules r²SCAN's 2p shifts of Al, Si, P and S were on average 6 to 7% larger than all-electron PySCF's, by up to 0.6 eV, and some metals' were off by as large a share or more. A small shift whose initial- and final-state parts nearly cancel can be off by a larger one. A member with unlike atoms of an element gives the sort that its note names. Unless the quantity names an element, that atom can be of another element from one member to the next, as the one that binds comes first. Outside metals each face has its own zero, its vacuum level, so a change of binding energy between faces includes that of their potentials, and spectra wouldn't show it as it stands. Members can differ in their site and coverage, and their own records have the known errors."], "members": [{"member": "amorphous InGaZnO₄ with 6.9 OH per nm²", "note": "1s of surface O bonded to Ga and In, and to Al of the species; its sort is unchecked against measurements", "r²SCAN": 0.82, "HSE06": 0.84, "PBEsol": 0.79}, {"member": "amorphous Ta₂O₅ with 4.7 OH per nm²", "note": "1s of surface O bonded to Ta, and to Al of the species; its sort is unchecked against measurements", "r²SCAN": -0.57, "HSE06": -0.66, "PBEsol": -0.59}, {"member": "hydroxylated hexagonal La₂O₃(0001), with 10.0 OH per nm²", "note": "1s of surface O bonded to 3 La, and to Al of the species; its own record has a doubt; its sort is unchecked against measurements. Its energy was slow to settle, as La₂O₃'s is without a hole too.", "r²SCAN": 0.8, "HSE06": 0.83, "PBEsol": 0.7}, {"member": "hydroxylated α-Al₂O₃(0001), with 15.3 bridging OH per nm²", "note": "1s of surface O bonded to 2 Al, and to Al of the species; its sort is unchecked against measurements", "r²SCAN": -0.09, "HSE06": -0.09, "PBEsol": -0.1}, {"member": "α-cristobalite SiO₂(101) with 4.9 single silanols per nm²", "note": "1s of surface O bonded to Si, and to Al of the species; its sort is unchecked against measurements", "r²SCAN": -1.21, "HSE06": -1.25, "PBEsol": -1.17}], "agreement": {"margin": 0.1, "all methods": {"on_each_member's_sign": {"agree": 4, "disagree": 0, "too_close_to_tell": 1}, "on_each_pair's_order": {"agree": 9, "disagree": 0, "too_close_to_tell": 1}}, "HSE06 against r²SCAN": {"on_each_member's_sign": {"agree": 4, "disagree": 0, "too_close_to_tell": 1}, "on_each_pair's_order": {"agree": 9, "disagree": 0, "too_close_to_tell": 1}, "mean_difference": -0.016, "mean_absolute_difference_as_percent_of_the_mean_size": 5.2, "mean_absolute_difference_in_changes_between_members_as_percent_of_their_mean_size": 5.5}, "PBEsol against r²SCAN": {"on_each_member's_sign": {"agree": 4, "disagree": 0, "too_close_to_tell": 1}, "on_each_pair's_order": {"agree": 9, "disagree": 0, "too_close_to_tell": 1}, "mean_difference": -0.024, "mean_absolute_difference_as_percent_of_the_mean_size": 5.7, "mean_absolute_difference_in_changes_between_members_as_percent_of_their_mean_size": 5.5}}}]}